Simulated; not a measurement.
{"formula": "LiZr2(AsO4)3", "space_group": "R-3c", "property": "effective masses", "method": {"name": "r²SCAN without spin–orbit coupling or phonons, as the bare bands' conductivity masses, averaged over each edge's carriers at 300 K", "program": "The DFT code and BoltzTraP2 26.3.1", "known_error": "In our tests against HSE06 with spin–orbit coupling, r²SCAN's mean masses were 8% off for the electrons of 12 semiconductors and 13% off for the holes of nine, which were mostly too light."}, "notes": ["A carrier's mass is the harmonic mean over directions.", "The distance to the next band is the least at one k-point, among the states within 0.1 eV of the edge.", "The remaining notes are on the crystal's structure and ground state.", "A real form can lie above another if it is made at high pressure or temperature. DFT can also misrank two forms, as r²SCAN puts rutile above anatase, and hcp Co above bcc.", "The gap in r²SCAN is typically 20 to 30% too narrow, by our tests."], "caution": "The crystal's structure or ground state is in some doubt; see the notes after the results.", "values": {"electron_mass_mₑ": 2.0, "electron_masses_by_direction_mₑ": {"in the ab plane": 2.1, "along c": 2.0}, "electron_density_of_states_mass_mₑ": 2.1, "effective_density_of_conduction_states_at_300_K_per_cm3": 7.7e+19, "conduction_bottom_at": "Γ", "distance_to_the_next_conduction_band_eV": 0.38, "hole_mass_mₑ": 2.6, "hole_masses_by_direction_mₑ": {"in the ab plane": 1.9, "along c": 8.1}, "hole_density_of_states_mass_mₑ": 3.0, "effective_density_of_valence_states_at_300_K_per_cm3": 1.3e+20, "valence_top_at": "Γ", "distance_to_the_next_valence_band_eV": 0.0}, "structure": {"cell": {"a": 9.205, "c": 22.167}, "sites": [["Li", "6b", 0, 0, 0], ["Zr", "12c", 0, 0, 0.1404], ["As", "18e", 0.2947, 0, 0.25], ["O", "36f", 0.0038, 0.1902, 0.3113], ["O", "36f", 0.0186, 0.1809, 0.9229]], "relaxed_in": "r²SCAN", "starting_structure": "a calculated one from the Materials Project"}, "ground_state": {"method": "r²SCAN", "program": "dft", "energy_above_hull_meV_per_atom": 16, "magnetic_order": "none"}, "notes_on_the_results": {"notes": ["The remaining notes are on the crystal's structure and ground state.", "The crystal lies 16 meV per atom above another structure of this formula, one from the Materials Project in space group P2_1/c."]}, "run_times": {"this_property": ["r²SCAN single point with band energies, 5 runs (36 atoms, 16 k-points): from 10 s (bands at 16 k-points) to 92 s (bands at 320 k-points) on 16 vCPUs (AMD EPYC), summing to 3.5 min.", "BoltzTraP2, band interpolation and Boltzmann transport (36 atoms, 10 bands, 153 irreducible k-points): 4 s on 4 vCPUs (AMD EPYC).", "Together these used 57 vCPU-minutes."]}}